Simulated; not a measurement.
{"formula": "Zr2MnOs3", "space_group": "R-3m", "property": "plasma frequency and Fermi velocity", "method": {"name": "r²SCAN", "program": "The DFT code and BoltzTraP2 26.3.1", "known_error": "In our tests on 28 metals, its plasma frequencies missed the measured ones by 13% in the median and were mostly too high, most of all in the magnets Fe and FeSn, at 1.7 and 2.6 times the measured."}, "notes": ["BoltzTraP2 interpolated the bands from 231 irreducible k-points. The sums over the Fermi surface are at 300 K, without spin–orbit coupling. The plasma frequency is Drude's, unscreened. All electrons are taken to have one mean free path λ, which isn't calculated. Correlations that make electrons heavier are left out.", "These are the figures of the magnetic order that is given, and can change much with that order.", "The remaining notes are on the crystal's structure and ground state.", "r²SCAN can give a metal moments that are too large, or that the real one lacks, and can choose the wrong order."], "structure": {"cell": {"a": 5.262, "c": 12.374}, "sites": [["Zr", "6c", 0, 0, 0.3754], ["Mn", "3a", 0, 0, 0], ["Os", "9d", 0.5, 0, 0.5]], "relaxed_in": "r²SCAN", "starting_structure": "a calculated one, made by putting other elements into a structure from the Materials Project or the Crystallography Open Database and relaxing it with the learned potential PET-OMat"}, "values": {"plasma_frequency_eV": 3.41, "rms_fermi_velocity_1e5_m_per_s": 3.28, "resistivity_times_mean_free_path_1e-16_ohm_m2": 15.2, "lowest_plasma_frequency_eV": 3.3, "highest_plasma_frequency_eV": 3.47, "resistivity_times_mean_free_path_along_best_axis_1e-16_ohm_m2": 15.2, "resistivity_times_mean_free_path_along_worst_axis_1e-16_ohm_m2": 15.2, "spin_polarisation_of_current_percent": -5}, "ground_state": {"method": "r²SCAN", "program": "dft", "energy_above_hull_meV_per_atom": 24, "magnetic_order": "ferromagnetic"}, "notes_on_the_results": {"notes": ["The plasma frequency is 3.47 eV in the ab plane and 3.30 along c, with a root mean square of 3.41.", "The mean plasma frequency is 2.36 eV for the majority spin and 2.47 eV for the minority spin, which add in squares. In these sums the two spins have 0.38 and 0.30 states per eV and atom, with root-mean-square velocities of 3.05 and 3.55 × 10⁵ m/s. With one relaxation time, the current's spin polarisation is 5%, in favour of the minority spin."]}, "run_times": {"this_property": ["r²SCAN single point with band energies, 3 runs (6 atoms, 1,024 k-points, spin-polarised): from 13 s (bands at 231 k-points) to 23 s (bands at 320 k-points) on 16 vCPUs (Intel Xeon), summing to 50 s.", "BoltzTraP2, band interpolation and Boltzmann transport, 2 runs (6 atoms): 9 s (15 bands, 85 irreducible k-points) and 10 s (16 bands, 231 irreducible k-points) on 4 vCPUs (AMD EPYC).", "Together these used 15 vCPU-minutes."]}}